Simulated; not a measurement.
{"formula": "Mg3RuIr2Sn3", "space_group": "P-62m", "property": "plasma frequency and Fermi velocity", "method": {"name": "r²SCAN", "program": "The DFT code and BoltzTraP2 26.3.1", "known_error": "In our tests on 28 metals, its plasma frequencies missed the measured ones by 13% in the median and were mostly too high, most of all in the magnets Fe and FeSn, at 1.7 and 2.6 times the measured."}, "notes": ["BoltzTraP2 interpolated the bands from 4560 irreducible k-points. The sums over the Fermi surface are at 300 K, without spin–orbit coupling. The plasma frequency is Drude's, unscreened. All electrons are taken to have one mean free path λ, which isn't calculated. Correlations that make electrons heavier are left out."], "structure": {"cell": {"a": 7.547, "c": 3.252}, "sites": [["Mg", "3f", 0.3853, 0, 0], ["Ru", "1a", 0, 0, 0], ["Ir", "2d", "1/3", "2/3", 0.5], ["Sn", "3g", 0.7158, 0, 0.5]], "relaxed_in": "r²SCAN", "starting_structure": "a calculated one from the Alexandria database"}, "values": {"plasma_frequency_eV": 4.26, "rms_fermi_velocity_1e5_m_per_s": 4.96, "resistivity_times_mean_free_path_1e-16_ohm_m2": 15.2, "lowest_plasma_frequency_eV": 3.47, "highest_plasma_frequency_eV": 4.61, "resistivity_times_mean_free_path_along_best_axis_1e-16_ohm_m2": 13.8, "resistivity_times_mean_free_path_along_worst_axis_1e-16_ohm_m2": 19.0}, "ground_state": {"method": "r²SCAN", "program": "dft", "energy_above_hull_meV_per_atom": 49, "magnetic_order": "none"}, "notes_on_the_results": {"notes": ["The plasma frequency is 4.61 eV in the ab plane and 3.47 along c, with a root mean square of 4.26. On their own k-mesh, these sums have 0.50 states per eV and atom at the Fermi level.", "The resistivity times λ is 13.8 × 10⁻¹⁶ Ω m² in the ab plane and 19.0 along c, with a harmonic mean of 15.2."]}, "run_times": {"this_property": ["r²SCAN single point with band energies, 2 runs (9 atoms, 324 k-points): 22 s (bands at 56 k-points) and 32 s (bands at 132 k-points) on 4 vCPUs (AMD EPYC).", "r²SCAN single point with band energies, 11 runs (9 atoms, 324 k-points): from 13 s (bands at 285 k-points) to 63 s (bands at 1,520 k-points) on 16 vCPUs (AMD EPYC), summing to 5.3 min.", "BoltzTraP2, band interpolation and Boltzmann transport, 5 runs (9 atoms, 5 bands): from 7 s (56 irreducible k-points) to 37 s (1,769 irreducible k-points) on 4 vCPUs (AMD EPYC), summing to 72 s.", "BoltzTraP2, band interpolation and Boltzmann transport (9 atoms, 5 bands, 4,560 irreducible k-points): 2.1 min on 32 vCPUs (AMD EPYC).", "Together these used 2.7 vCPU-hours."]}}